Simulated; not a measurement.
{"formula": "Ba4RhAsI2", "space_group": "P2/m", "property": "orbital make-up of the electronic states", "method": {"name": "r²SCAN+rVV10, with Löwdin's projections of the states", "program": "our DFT code", "known_error": "In our tests on 61 crystals, our DFT code and VASP agreed within 0.05 eV on a centre and 1 point on a share nine times in ten, but another choice of orbitals often changes a share by 10 to 60% of itself, and typically moves a centre by 0.1 eV, or by 0.3 for an early metal's d and 0.7 for a metal's p."}, "notes": ["Our DFT code projects the states on free atoms' orbitals, made orthogonal by Löwdin's method, and our own script averages over energy, so counts and shares are approximate.", "A shell's centre is the mean energy of the middle 80% of its filled states, over all its element's atoms, and its marks are the means around their 10% and 90% points. Its count includes its share of the bonds, so a formally empty shell has one too.", "Energies are from the valence-band top, and states are counted down to −12 eV, or −17 for Ba 5p, As 4s, As 4p and I 5p. A shell may have gaps between its marks, so its centre is a mean and needn't be a level. Weight in a distant band can pull a mark far out, and the centre too.", "The shares of the highest filled and the lowest empty state are means over any states that are degenerate with them. Those within 0.3 eV can differ, since a flatter band nearby can outweigh that state.", "The empty d shell of Ba is projected on for the shares, and not for the counts.", "The d shell of Ba is wide enough to take in part of the neighbours' states, so its weight in the filled states can be too high.", "These states are calculated without spin–orbit coupling, which would split Ba 5p and I 5p."], "caution": "Some of these results are doubtful; see the notes after them.", "structure": {"cell": {"a": 8.074, "b": 4.686, "c": 8.704, "beta": 108.13}, "sites": [["Ba", "2m", 0.2531, 0, 0.8009], ["Ba", "2n", 0.2271, 0.5, 0.1985], ["Rh", "1a", 0, 0, 0], ["As", "1e", 0.5, 0.5, 0], ["I", "1f", 0, 0.5, 0.5], ["I", "1g", 0.5, 0, 0.5]], "relaxed_in": "r²SCAN+rVV10", "starting_structure": "a calculated one from the Alexandria database"}, "values": {"filled_shells": {"Ba 5p": {"electrons_per_atom": 6.0, "centre_eV": -13.0, "lower_mark_eV": -13.4, "upper_mark_eV": -12.7}, "Rh 4d": {"electrons_per_atom": 9.2, "centre_eV": -0.57, "lower_mark_eV": -0.9, "upper_mark_eV": -0.4}, "As 4s": {"electrons_per_atom": 1.8, "centre_eV": -8.52, "lower_mark_eV": -10.1, "upper_mark_eV": -8.5}, "As 4p": {"electrons_per_atom": 5.0, "centre_eV": -0.61, "lower_mark_eV": -1.5, "upper_mark_eV": -0.3}, "I 5p": {"electrons_per_atom": 5.7, "centre_eV": -3.6, "lower_mark_eV": -4.1, "upper_mark_eV": -3.1}}, "shares_within_0.3_eV_of_the_valence_band_top_percent": {"Ba 5d": 33, "As 4p": 20, "Rh 4d": 15, "I 5p": 2, "the rest": 30}, "shares_within_0.3_eV_of_the_conduction_band_bottom_percent": {"Ba 5d": 74, "As 4p": 4, "I 5p": 2, "Rh 4d": 1, "the rest": 20}, "shares_of_the_highest_filled_state_percent": {"Ba 5d": 37, "I 5p": 6, "Rh 4d": 3, "the rest": 54}, "shares_of_the_lowest_empty_state_percent": {"Ba 5d": 75, "As 4p": 3, "the rest": 22}}, "ground_state": {"method": "r²SCAN+rVV10", "program": "our DFT code", "energy_above_hull_meV_per_atom": 0, "magnetic_order": "none"}, "notes_on_the_results": {"notes": ["The highest energy at which Ba 5p holds most of the states is −12.53 eV, and the next band begins 3.90 eV above that.", "The rest of the states lies in shells that aren't named, such as most elements' outer s, or in no orbital, as between the atoms. At the highest filled state it is so large that the named shells are a poor description. Most metals' empty p shells aren't projected on, so their neighbours' counts and shares take in part of that weight.", "The remaining notes are on the crystal's structure and ground state.", "In our tests on compounds of Rh, Ir, Pd, Pt or Au with oxygen or a halogen, so narrow a gap in r²SCAN+rVV10 was typically 45 to 65% narrower than HSE06's, which may itself be too wide."]}, "run_times": {"this_property": ["Our DFT code, r²SCAN+rVV10 single point with density of states, 2 runs (8 atoms, 72 k-points, 672-point k-mesh for the density of states): 41 to 56 s each on 16 vCPUs (Intel Xeon).", "Of these, the runs added for the analysis of the shells (methods run: r²SCAN+rVV10) used 11 vCPU-minutes.", "Of these, the runs added for the analysis of the band edges (methods run: r²SCAN+rVV10) used 15 vCPU-minutes.", "A calculation may also rest on runs that weren't added for it."]}}